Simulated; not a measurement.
{"formula": "TlAm2I6", "space_group": "P-31m", "property": "band gap", "method": {"name": "HSE06, without phonons or spin–orbit coupling", "program": "dft"}, "notes": ["HSE06 exaggerates a metal's splitting of the spins, and can make a half-metal of one that really has no such gap, or no moments.", "The calculation keeps the crystal's symmetry, so it could miss a gap that needs orbitals or charges to order, or atoms to pair.", "The remaining notes are on the crystal's structure and ground state.", "Nearly all the compounds of Am from which the hull is built are copies of like elements' compounds, so a missing competing phase is likelier than usual.", "A partly filled 5f shell has several states in r²SCAN, and a calculation can end in one that is up to 0.1 eV per atom above the lowest, with another gap and another ranking of the magnetic orders. In our tests, r²SCAN's volumes for metals with moments on americium ran from 4 to 15% too large. In our tests against measurement, r²SCAN bound trivalent americium too weakly, by about 0.8 eV for each Am atom, and tetravalent by 0.4. So it can make americium divalent where it really isn't.", "The ground state's moments on americium are the spins alone, without the orbital moments that spin–orbit coupling brings. In trivalent americium, the usual kind, the orbital moment cancels the spin, so americium may really have no moment.", "DFT can miss strong correlation in the 5f bands of americium, so the real states at the Fermi level may be quite different.", "Without a U, r²SCAN+rVV10 can turn an insulating oxide or halide with moments into a metal.", "r²SCAN+rVV10 can give a metal moments that are too large, or that the real one lacks, and can choose the wrong order."], "caution": "Some of these results are doubtful; see the notes after them.", "values": {"band_gap_eV": 0.0, "gap_of_one_spin_eV": 4.17}, "structure": {"cell": {"a": 8.076, "c": 7.257}, "sites": [["Tl", "1a", 0, 0, 0], ["Am", "2d", "1/3", "2/3", 0.5], ["I", "6k", 0.3598, 0, 0.2525]], "relaxed_in": "r²SCAN+rVV10", "starting_structure": "a guess, made by putting other elements into a known structure and scaling its cell"}, "ground_state": {"method": "r²SCAN+rVV10", "program": "dft", "energy_above_hull_meV_per_atom": 18, "band_gap_eV": 0.0, "band_gap_with_spin_orbit_eV": 0.0, "magnetic_order": "ferromagnetic", "kind_of_order_is_decided_in_this_method": false}, "notes_on_the_results": {"notes": ["The bands touch, cross or nearly do, so any gap is under 0.05 eV.", "The band edges aren't followed once the gap has closed, so how far the bands overlap or have crossed is unknown.", "It is a half-metal in HSE06: the minority spin has a gap of 4.17 eV, with the Fermi level about 1.2 eV above the gap's lower edge.", "In r²SCAN+rVV10 it is a half-metal too.", "The remaining notes are on the crystal's structure and ground state.", "The magnetic order is undecided, since the lowest states are too close to rank with confidence.", "Spin–orbit coupling takes the ground state's density of states at the Fermi level from 0.60 to 1.27 per eV per atom. So large a change may come from a sharp peak, and is then unreliable."], "on_the_method": {"known_error": "In our tests HSE06 and r²SCAN disagreed on which magnets are half-metals, as on Co₂MnSi and Co₂FeSi, and we have no test of one spin's gap against measurement."}}, "run_times": {"this_property": ["HSE06 single point with band energies (9 atoms, 4×4×4 k-mesh, bands at 5 k-points, spin-polarised): 8.0 min on 16 vCPUs (AMD EPYC).", "HSE06 single point with band energies, 2 runs (9 atoms, 4×4×4 k-mesh, bands at 5 k-points, spin-polarised): 9.4 to 22 min each on 32 vCPUs (Intel Xeon).", "PBEsol+U single point, 3 runs (9 atoms, 2×2×2 k-mesh, spin-polarised): 23 s to 2.1 min each on 4 vCPUs (Intel Xeon), summing to 3.0 min.", "PBEsol+U search for the lowest filling of the orbitals (9 atoms, 2×2×2 k-mesh, spin-polarised, light settings): 6.3 min on 4 vCPUs (Intel Xeon).", "HSE06 single point with band energies, with its SCF unconverged, 2 runs (9 atoms, 4×4×4 k-mesh, bands at 5 k-points, spin-polarised): 4.6 to 8.2 min each on 32 vCPUs (Intel Xeon).", "Together these used 26 vCPU-hours."]}}